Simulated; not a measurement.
{"formula": "C12H12Cl2CoN2", "space_group": "P-1", "property": "band gap and magnetic moments under pressure", "method": {"name": "r²SCAN+rVV10, from cells of slightly less and more volume with the shape and atoms relaxed, at 0 K", "program": "dft", "known_error": "In our tests of r²SCAN on nine mostly stiff crystals without moments, the gap's dE/d ln V was on average 1.0 eV from the measured one and its dE/dP 7 meV per GPa, though a soft crystal's error per GPa can be many times that, and those tests say nothing of a magnet's slopes."}, "notes": ["Its molecules, chains or layers are only weakly bound to one another, so the modulus, and any slope per GPa, is rough.", "The remaining notes are on the crystal's structure and ground state.", "Without a U, the gap in r²SCAN+rVV10 of a compound with moments on an open d shell can be several times too narrow.", "r²SCAN+rVV10 can choose the wrong magnetic order, or give one to a crystal that really has none."], "caution": "Some of these results are doubtful; see the notes after them.", "structure": {"cell": {"a": 5.283, "b": 8.732, "c": 13.589, "alpha": 86.93, "beta": 82.76, "gamma": 86.62}, "sites": [["N", "2i", 0.1401, 0.1797, 0.334], ["N", "2i", 0.2311, 0.8844, 0.1849], ["H", "2i", 0.0225, 0.9602, 0.8768], ["H", "2i", 0.0172, 0.7151, 0.7853], ["H", "2i", 0.0476, 0.7676, 0.4248], ["H", "2i", 0.1646, 0.5575, 0.9065], ["H", "2i", 0.2258, 0.1553, 0.9612], ["H", "2i", 0.2686, 0.0853, 0.4627], ["H", "2i", 0.2659, 0.4171, 0.9929], ["H", "2i", 0.2853, 0.5032, 0.1595], ["H", "2i", 0.3106, 0.5045, 0.423], ["H", "2i", 0.342, 0.5579, 0.6844], ["H", "2i", 0.467, 0.7142, 0.2406], ["H", "2i", 0.4672, 0.3565, 0.5701], ["Co", "2i", 0.3897, 0.0511, 0.2465], ["C", "2i", 0.012, 0.6567, 0.0923], ["C", "2i", 0.0291, 0.7221, 0.705], ["C", "2i", 0.0411, 0.9198, 0.1296], ["C", "2i", 0.0479, 0.7511, 0.5045], ["C", "2i", 0.0724, 0.1898, 0.9173], ["C", "2i", 0.0992, 0.4652, 0.9596], ["C", "2i", 0.1294, 0.1656, 0.4335], ["C", "2i", 0.2095, 0.6207, 0.1504], ["C", "2i", 0.2115, 0.6345, 0.6474], ["C", "2i", 0.2243, 0.6478, 0.5442], ["C", "2i", 0.3129, 0.7364, 0.1952], ["C", "2i", 0.4158, 0.5594, 0.475], ["Cl", "2i", 0.3476, 0.069, 0.6556], ["Cl", "2i", 0.4771, 0.7901, 0.8813]], "relaxed_in": "r²SCAN+rVV10", "starting_structure": "a measured one from the Crystallography Open Database"}, "values": {"gap_slope_with_pressure_meV_per_GPa": -30.0, "gap_slope_with_log_volume_eV": 0.43, "least_direct_gap_slope_with_log_volume_eV": 0.39, "log_moment_slope_with_log_volume": 0.03, "hydrostatic_bulk_modulus_GPa": 14.3}, "ground_state": {"method": "r²SCAN+rVV10", "program": "dft", "energy_above_hull_meV_per_atom": 182, "band_gap_eV": 2.02, "magnetic_order": "antiferromagnetic", "kind_of_order_is_decided_in_this_method": false}, "notes_on_the_results": {"notes": ["With 2% less and more volume (steps of 0.02 in ln V), and the shape and atoms relaxed, in the same magnetic order, the pressure changes by +0.31 and −0.26 GPa, which is a bulk modulus of 14.3 GPa. Each 1% of volume changes a by 0.39%, b by 0.01% and c by 0.53%, and the angles too.", "The r²SCAN+rVV10 gap changes by −9 meV when squeezed and by +8 meV when stretched, so dE/d ln V is 0.43 eV and dE/dP is −30.0 meV per GPa.", "The least direct gap changes by −8 meV when squeezed and by +7 meV when stretched, so its dE/d ln V is 0.39 eV and its dE/dP is −27.2 meV per GPa.", "The integral of the spin density's size, which is 0.10 μB per atom, changes by −0.06% when squeezed and by +0.06% when stretched, so d ln m/d ln V is 0.03.", "A slope of under 1 eV in the volume is within the method's error, so even its sign is unsure.", "The remaining notes are on the crystal's structure and ground state.", "Its volume ends 6% smaller than in the measured structure from which it began. The calculation leaves out thermal and zero-point expansion.", "The magnetic order is undecided, since the lowest states are too close to rank with confidence."]}, "run_times": {"this_property": ["r²SCAN+rVV10 relaxation in a fixed cell, 11 runs (58 atoms, 72 k-points, spin-polarised): from 94 s (1 step) to 7.6 min (9 steps) on 16 vCPUs (AMD EPYC), summing to 54 min.", "r²SCAN+rVV10 single point with band energies, 3 runs (58 atoms, 72 k-points, bands at 45 k-points, spin-polarised): 71 s to 1.7 min each on 16 vCPUs (AMD EPYC), summing to 4.5 min.", "Together these used 16 vCPU-hours."]}}